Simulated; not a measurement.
{"kind": "the pinning of a ferroelectric domain wall by a point defect", "material": "PbTiO₃", "phase": "the tetragonal perovskite (P4mm), whose non-polar parent is cubic", "condition": "on its own relaxed lattice", "wall": "head-to-tail 90° wall on (101)", "defect": "Na in place of Pb, with a charge of −1", "site": "at (0, 0, 0) of the non-polar parent's cell", "method": "Plane-wave PAW DFT at 0 K, with no applied field and no zero-point energy, in our DFT code, whose builds are named with the runs below. The main method is r²SCAN+rVV10, on whose forces the structures were relaxed. The periodic cell has 260 sites and two walls, and is 37 Å long. Its vectors are held at the clean cell's for each place. The defect repeats every 9.6 Å along the wall, one to 89 Å², and every energy is for that area. A uniform background balances its charge, with no correction. Its images make a charged sheet, whose field can attract a wall that is more polarisable than a domain. One wall was put at 7 places, 1.4 Å apart. At each, the defect began on its own site, wherever the switching had carried that, and its diffusion wasn't searched. Deep in a domain the defect lies 10.0 Å or more from either wall. Each time DFT relaxed it, the learned potential PET-MAD then relaxed 11 shaken copies, and DFT tried the lowest other forms that it found, and those from the wall's other places, if any. These walls slide easily, so each was held in place by one weighted sum of the polar shifts about it, with steps that PET-MAD proposed, and the barriers are read from those seven energies, which makes them lower bounds. At the lowest place the wall was then let go. The values in r²SCAN, PBEsol, LDA and HSE06 are single points on the main method's structures, which tend to agree better than separate relaxations would. In one test such points' barriers in the LDA and HSE06 changed by 15 mJ/m² with the cell's length, which is more than this wall's whole barrier, so those aren't given. Our DFT code's energies are on a shifted 2×2×1 k-mesh, at a cutoff of 540 eV (510 in HSE06). Its search for lower electronic states was on for each of those points, which were closed shells, without spin.", "numerical_checks": "For 55 cases in AlN, GaN and ZnO, a cell of 1.5 or 2 times the area, with longer columns, changed 54 bindings by 0.012 eV on average (7% of their mean size, and 0.15 eV at most, though some under 0.04 eV rose by half or more), and one by 0.22 eV, or 46% (GaN's N vacancy with a charge of +3, which took another form in the wider cell). But the barrier through the defect, less the clean wall's, fell in 46 of the 47 that have one, on average by about 100% of its mean size, and in nine enough to change its sign. For three defects in PbTiO₃, at 2.25 times the area, those two changes were 27% and 87%. For six at HfO₂'s Pbca wall, at twice the area, they were 7% and 104%, and for a charged vacancy the second changed sign. At another of HfO₂'s (010) walls three bindings fell by 8 to 38%, most for a charged vacancy that had held the wall partway through a step. So barriers, and such bindings, hold only for the cell that is named. Other walls of fluorites, and the niobates, hadn't been compared so. In 16 cases VASP's bindings on the same structures differed by 4% on average. Three times as many shaken copies changed none of 15 defects in AlN, HfO₂ and PbTiO₃ by over 1 meV, but shakes can miss a lower form altogether. Only fluorites can have had such starts, and the method says if they did. ", "series": ["The head-to-tail 90° wall on (101), in PbTiO₃, on its own relaxed lattice, with a defect at (0, 0, 0) of the non-polar parent's cell, in a supercell of 260 sites, changing the defect"], "lab_check": "No measured barrier or binding energy was found, nor any directly measured wall energy, so those are unchecked. The check on walls' widths was missed. In the main method PbTiO₃'s 90° wall has a width 2ξ of 3.5 Å, against 10 to 15 Å imaged at room temperature (65 to 77% less), and its energy of 70 mJ/m² is 40% above an estimate from those images (both as quoted in arXiv:cond-mat/0109257). Its 180° wall on SrTiO₃'s lattice goes from −90% to +90% in 1.4 cells, against 2 to 3 (arXiv:2209.01912). BaTiO₃'s 90° wall couldn't be compared, since its unstrained tetragonal phase is unstable at 0 K. PbTiO₃'s c/a is 1.086 in the main method and 1.167 in plain r²SCAN, against 1.064 at room temperature (2 and 10% more; doi:10.1107/S2052520616005114). Fe paired with an oxygen vacancy pins walls more than Nb does, as the hardening of PZT suggests (PMC5458888).", "doubts": ["Some of these results are doubtful; see the notes after them."], "frame": "The wall lies in the xy plane, with the domain A above it and B below, and a step moves it upwards, so that B grows. From the non-polar parent, A's cations are shifted against its anions towards +x, and B's towards −x, and at a 90° wall both towards +z as well. A row is a line of atoms along x.", "meanings": "The binding energy is how far the lowest of the wall's places lies below the defect deep in the domain that it prefers. It's about zero or negative for a defect that repels the wall. The highest climb is the largest rise from any place to a later one as the wall passes, where steps beyond those calculated are taken to have the clean barrier.", "binding_energy_eV": {"r²SCAN+rVV10": 0.036, "r²SCAN": 0.04, "PBEsol": 0.035, "LDA": 0.043, "HSE06": 0.05}, "energy_deep_in_B_less_that_deep_in_A_eV": {"r²SCAN+rVV10": 0.0, "r²SCAN": 0.0, "PBEsol": 0.0, "LDA": -0.002, "HSE06": -0.001}, "clean_wall's_barrier_eV": {"r²SCAN+rVV10": 0.043, "r²SCAN": 0.047, "PBEsol": 0.047}, "highest_climb_to_pass_the_defect_upwards_and_downwards_eV": {"r²SCAN+rVV10": [0.145, 0.109], "r²SCAN": [0.154, 0.114], "PBEsol": [0.143, 0.108]}, "as_the_wall_passes": {"states": ["defect deep in A", "wall 4.3 Å below the defect", "wall 2.9 Å below the defect", "wall 1.5 Å below the defect", "wall 0.1 Å below the defect", "wall 1.4 Å above the defect", "wall 2.7 Å above the defect", "wall 4.2 Å above the defect", "defect deep in B"], "energies_eV": {"r²SCAN+rVV10": [0.0, -0.036, 0.002, -0.028, 0.006, 0.01, 0.109, 0.065, 0.0], "r²SCAN": [0.0, -0.04, 0.002, 0.006, 0.009, 0.114, 0.066, 0.0], "PBEsol": [0.0, -0.035, 0.005, -0.032, 0.006, 0.008, 0.108, 0.061, 0.0], "LDA": [0.0, -0.045, -0.033, 0.012, 0.069, -0.002], "HSE06": [0.0, -0.051, -0.034, 0.008, 0.075, -0.001]}}, "in_r²SCAN+rVV10": {"clean_wall_energy_mJ_per_m2": 69, "single_domain": {"lattice_Å": {"a": 3.875, "c": 4.21}, "change_of_polarisation_as_the_wall_passes_by_Berry_phases_µC_per_cm2": 142.2}, "deep_in_A": {"Na in place of Pb": {"distances_to_the_nearest_counter_ions_Å": [2.48, 2.5, 2.5, 2.51, 2.74, 2.74], "Bader_charge": 0.9}, "furthest_move_of_a_host_atom": "O, by 0.10 Å"}, "deep_in_B": {"Na in place of Pb": {"distances_to_the_nearest_counter_ions_Å": [2.48, 2.5, 2.5, 2.5, 2.74, 2.74], "Bader_charge": 0.9}, "furthest_move_of_a_host_atom": "O, by 0.11 Å"}, "at_the_lowest_of_the_wall's_places": {"Na in place of Pb": {"distances_to_the_nearest_counter_ions_Å": [2.48, 2.5, 2.51, 2.52, 2.74, 2.74], "Bader_charge": 0.9}, "furthest_move_of_a_host_atom": "O, by 0.08 Å"}}, "from_the_last_filled_level_to_the_first_empty_one_on_the_k-mesh_deep_in_A_deep_in_B_and_at_the_lowest_place_eV": {"r²SCAN+rVV10": [2.34, 2.34, 2.36], "HSE06": [3.23, 3.23, 3.25], "with_the_walls_and_no_defect": {"r²SCAN+rVV10": 2.36, "HSE06": 3.27}}, "structure_in_r²SCAN+rVV10": {"about": "The atoms within 3.9 Å of the defect at the lowest of the wall's places, in Å from it.", "atoms": ["Na 0.000 0.000 0.000", "O -0.185 0.003 2.476", "O 1.153 -1.971 1.029", "O 1.152 1.978 1.028", "O 2.476 0.003 -0.441", "O -1.699 -1.904 0.987", "O -1.699 1.911 0.988", "O 0.865 -1.901 -1.813", "O 0.867 1.909 -1.815", "Ti 0.076 -1.903 2.641", "Ti 0.076 1.909 2.640", "Ti 2.646 -1.908 -0.157", "Ti 2.646 1.914 -0.158", "O -3.300 0.003 -0.456", "O -1.992 -1.925 -1.876", "O -1.992 1.932 -1.876", "O -0.635 0.003 -3.315", "Ti -3.016 -1.923 -0.169", "Ti -3.016 1.929 -0.169", "Ti -0.438 -1.918 -3.008", "Ti -0.437 1.925 -3.008", "Pb 2.481 0.003 -2.864", "Pb -2.647 0.002 2.760", "Pb -0.058 -3.859 -0.056", "Pb -0.058 3.865 -0.056"]}, "notes_on_the_results": {"doubts": ["The potential steps by 0.14 V at the wall, and the periodic cell distorts that, which can move this charged defect's energies by about 0.07 eV."]}, "run_times": ["r²SCAN+rVV10 relaxation of the unit cell in our DFT code, with starts or steps proposed by the learned potential PET-MAD, and its Berry phases (5 atoms): 31 s on 8 vCPUs (AMD EPYC).", "r²SCAN+rVV10 relaxations and elastic bands of a clean wall in our DFT code, with starts or steps proposed by the learned potential PET-MAD (65 atoms): 1,743 s on 8 vCPUs (AMD EPYC).", "r²SCAN+rVV10 single points in our DFT code, with a search for lower electronic states (65 atoms): 338 s on 8 vCPUs (AMD EPYC).", "r²SCAN+rVV10 relaxations of the clean wall in the defect's cell, in our DFT code, with starts or steps proposed by the learned potential PET-MAD (260 atoms): 1,475 s on 32 vCPUs (AMD EPYC).", "r²SCAN+rVV10 relaxations of the defect with the wall at one place, in our DFT code, with starts or steps proposed by the learned potential PET-MAD, 10 runs (260 atoms): 160 to 2,132 s each on 16 vCPUs (AMD EPYC, Intel Xeon).", "r²SCAN+rVV10 relaxations in our DFT code, where the defect's forms at the wall's places differed, from each other's: 6 s on 16 vCPUs (AMD EPYC).", "r²SCAN+rVV10 single points in our DFT code, with a search for lower electronic states, 2 runs (260 atoms): 1,454 to 4,350 s each on 16 vCPUs (AMD EPYC, Intel Xeon).", "r²SCAN single points in our DFT code, with a search for lower electronic states, 2 runs (260 atoms): 1,357 to 9,413 s each on 16 vCPUs (AMD EPYC, Intel Xeon).", "PBEsol single points in our DFT code, with a search for lower electronic states, 2 runs (260 atoms): 357 to 1,322 s each on 16 vCPUs (AMD EPYC, Intel Xeon).", "LDA single points in our DFT code, with a search for lower electronic states, 2 runs (260 atoms): 306 to 1,491 s each on 16 vCPUs (AMD EPYC).", "HSE06 single points in our DFT code, with a search for lower electronic states (260 atoms): 188 s on one H200.", "HSE06 single points in our DFT code, with a search for lower electronic states (260 atoms): 13,167 s on 32 vCPUs (AMD EPYC)."]}